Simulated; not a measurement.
{"formula": "RaAc2Mn2O7", "space_group": "I4/mmm", "property": "magnetic ground state among collinear orders", "method": {"name": "r²SCAN+U (U = 1.7 eV on Mn)", "program": "dft", "known_error": "On oxides and halides with a U in our tests, it told rightly whether a magnet has a net moment or is an antiferromagnet in 158 of 184, missed measured ordered moments by 0.3 μB on average, and gave an order to 10 of 11 that really have none."}, "notes": ["The moments are spins alone, and a site's is that within a sphere whose radius is about 0.4 of its atom's shortest bond.", "A label such as O1 counts that element's sites, in the structure's order.", "The values with spin–orbit coupling rest on a further run, with no atom moved and the spins started along c. All the others leave it out.", "The polarisation is averaged over about 0.1 eV.", "Nearly all the compounds of Ra from which the hull is built are copies of like elements' compounds, so a missing competing phase is likelier than usual."], "caution": "Some of these results are doubtful; see the notes after them.", "values": {"magnetic_order": "ferromagnetic", "kind_of_order_is_decided_in_this_method": false, "net_moment_μB_per_formula_unit": 8.0, "magnetisation_T": 0.54, "site_moments_μB": {"Mn": 3.56, "O1": -0.04}, "spin_polarisation_at_fermi_level_percent": 100, "whole_band_gap_of_the_insulating_spin_eV": 3.67, "with_spin_orbit": {"sizes_of_spin_moments_μB": {"Mn": 3.56}, "net_spin_moment_μB_per_formula_unit": 8.0}, "without_it_on_the_same_k_points": {"sizes_of_spin_moments_μB": {"Mn": 3.56}, "net_spin_moment_μB_per_formula_unit": 8.0}, "list_of_orders": [{"order": "parallel spins", "energy_meV_per_magnetic_atom": 0}, {"order": "spins opposed in none of the Mn–Mn pairs at 4.01 Å, none at 4.08 Å and all at 7.19 Å", "energy_meV_per_magnetic_atom": 0.5}, {"order": "spins opposed in 1/4 of the Mn–Mn pairs at 4.01 Å, half at 4.08 Å and 3/4 at 7.19 Å", "energy_meV_per_magnetic_atom": 112}, {"order": "spins opposed in none of the Mn–Mn pairs at 4.01 Å, all at 4.08 Å and none at 7.19 Å", "energy_meV_per_magnetic_atom": 114}, {"order": "spins opposed in all of the Mn–Mn pairs at 4.01 Å, all at 4.08 Å and half at 7.19 Å", "energy_meV_per_magnetic_atom": 400}]}, "structure": {"cell": {"a": 4.006, "c": 21.383}, "sites": [["Ra", "2a", 0, 0, 0], ["Mn", "4e", 0, 0, 0.4045], ["Ac", "4e", 0, 0, 0.1806], ["O", "2b", 0, 0, 0.5], ["O", "4e", 0, 0, 0.2983], ["O", "8g", 0, 0.5, 0.1035]], "relaxed_in": "r²SCAN+U (U = 1.7 eV on Mn)", "starting_structure": "a guess, made by putting other elements into another crystal's structure, with its cell estimated from like compounds, by learned potentials and a fit to DFT's volumes"}, "ground_state": {"method": "r²SCAN+U", "program": "dft", "energy_above_hull_meV_per_atom": 0}, "notes_on_the_results": {"notes": ["By their coarse meshes of k-points, the list's energies can be several meV off.", "The magnetic order is undecided, since the lowest states are too close to rank with confidence. One of them has opposed spins and no net moment, and the values are for another. The pairs that O bridges at over 140° are Mn–O–Mn at 4.01 Å (170°) and 4.08 Å (180°).", "This is the lowest state found from nine collinear starts. The list's distances and energies, per Mn, are from rougher runs with fewer k-points, on the structure relaxed from parallel spins. With the full k-points, and relaxed only where that promised a gain, the best other state lies 0.8 meV per Mn higher. The list leaves out further states, from +117 up.", "The Mn ions lie on a symmetry axis and, by a rough count from the net moment, may have their d level partly filled, and no run started from a Jahn–Teller distortion that alternates from ion to ion. So r²SCAN+U could have missed a gap that needs such a distortion, or an order of the orbitals or charges.", "The electrons with a U may settle in several states, and this is the lowest that a search found in this cell.", "It is a half-metal, with its gap in the minority spin.", "The crystal comes out as a metal with its U, which suits insulators: a U favours moments, and an order of charges or orbitals that would open a gap can be missed."]}}